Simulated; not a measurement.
{"formula": "Mg2Ni3Ge", "space_group": "R-3m", "property": "Bader charges", "method": {"name": "r²SCAN, with Bader's analysis of the density", "program": "our DFT code", "known_error": "In our tests on over 100 crystals, our DFT code's and VASP's mean charges of an element differed by 0.01 e in the median, and by about 0.3 e at most, in perchlorates, where our DFT code's match a calculation with all the electrons."}, "notes": ["A Bader charge is not an oxidation state: in a salt it's usually smaller, and in an alloy it also counts how the atoms share the space.", "Our own script averages the atoms' charges, and gives any maximum of the density on a bond between two like atoms of a non-metal or metalloid to those atoms.", "Electrons between the atoms, as in an electride, count as an atom's unless the density has a maximum there."], "values": {"mean_charges_e": {"Mg": 1.59, "Ni": -0.85, "Ge": -0.61}, "mean_basin_volumes_Å3": {"Mg": 5.7, "Ni": 17.0, "Ge": 18.2}}, "structure": {"cell": {"a": 4.985, "c": 11.24}, "sites": [["Mg", "6c", 0, 0, 0.3754], ["Ni", "9d", 0.5, 0, 0.5], ["Ge", "3a", 0, 0, 0]], "relaxed_in": "r²SCAN", "starting_structure": "a calculated one, made by putting other elements into a structure from the Materials Project or the Crystallography Open Database and relaxing it with the learned potential PET-OMat"}, "ground_state": {"method": "r²SCAN", "program": "our DFT code", "energy_above_hull_meV_per_atom": 0, "magnetic_order": "none"}, "run_times": {"this_property": ["Our DFT code, r²SCAN single point with Bader charges (6 atoms, 11×11×11 k-mesh): 22 s on 4 vCPUs (AMD EPYC)."]}}